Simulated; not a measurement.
{"fragment": "AlCl3F", "formula": "AlCl3F", "face": "D0₂₃-ZrAl₃(110)", "about": "Part of a network of reactions for the thermal atomic layer deposition of ZrAl3 on itself. The slab was cut from the crystal at rev-vdW-DF2's lattice (a = 4.007, c = 17.296 Å), and is 8.6 Å thick, with its lowest 57% of atoms held and Al outermost. In rev-vdW-DF2 it had the lowest surface energy of 26 endings of 5 low-index faces that aren't polar, each in its smallest cell, at chemical potentials midway between those of the film's equilibria with its two neighbouring solids. In rev-vdW-DF2's tests of this slab with Cl, CO and an adatom, a finer k-mesh than the energies' moved an energy of adsorption by up to 0.03 eV (1.9%), a wider cell (where the site was the same) by 0.01 eV (0.7%), and more held layers by 0.05 eV (3.6%), where the percentages are of those energies' mean size. The film is taken to be this form of the crystal, though it may grow in another, or be amorphous.", "method": "Plane-wave PAW DFT. rev-vdW-DF2 made the structures and vibrations, from starts that learned potentials proposed, and r²SCAN+rVV10, optB88-vdW and RPBE are single points on those structures. optB88-vdW is close kin to rev-vdW-DF2, so their agreement shows little, and RPBE has no dispersion, so it binds large fragments too weakly. A star marks what is adsorbed. Each fragment is alone in its cell on a clean face, where a film that grows is crowded and rough. Energies are electronic, with no zero-point energy unless they say so. The slab is Al66Zr18, with its lowest 48 atoms held, in a cell of 1.47 nm² by 27.5 Å, with a dipole correction. Its k-mesh is 2×2 shifted for structures and 3×3 shifted for energies, which are extrapolated from a Gaussian smearing of 0.2 eV. Each energy had a search for lower electronic states. rev-vdW-DF2's also tested for a magnet, and the other methods have spin only where it found one. Free molecules and solids were relaxed in rev-vdW-DF2 too, in cells and meshes of their own, and each method has one cutoff for them and the slab. Atoms count as bonded within 1.22 times the sum of their covalent radii plus 0.1 Å, and hollows of different stacking aren't told apart. Wavenumbers are with the slab held still, so by the reduced mass the stretch of a bond to one of its atoms is too low, by up to about half where that atom is much the lighter.", "search": "The learned potential PET-MAD relaxed 112 starts, which were made by docking it at random sites. It then tried 96 changes to the lowest. Another learned potential relaxed 144 more starts. DFT relaxed 4 of the proposed structures. Its state came from none of those searches' starts, but from a second search or a saddle's descent.", "known_errors": ["Against 9 binding energies of H, O and small molecules on Ru, Rh and Ir, derived from measurements, the mean absolute error was 0.33 eV (29% of the mean size) in rev-vdW-DF2, 0.49 (43%) in r²SCAN+rVV10, 0.33 (29%) in optB88-vdW and 0.29 (25%) in RPBE. In rev-vdW-DF2, all of them were too strong. RPBE's error is mostly that of NH₃ and two alkanes, which it binds too weakly or not at all. In rev-vdW-DF2, 7 differences between them of over 0.2 eV (0.61 on average) were 25% off, and 100% had the right sign. So rev-vdW-DF2 missed our pass mark (0.2 eV and 25%, with differences under 50% off and 85% right in sign). Trends between faces are barely tested. No measured case had a halogen, a precursor or a large ligand, or was on Mo or a compound.", "In all 26 whole reactions that were checked against tabulated enthalpies (of metal halides, carbonyls and RuO₄), all four methods put the way from the gaseous precursor to the film too far uphill, by a mean 1.6 to 1.9 eV a molecule (47% to 57% of the mean size). Their spread doesn't show this error, and how it's shared among the steps is unknown.", "A random 75 early fragments were searched again, about three times as hard and from another seed. In rev-vdW-DF2 that found a state over 0.1 eV lower (3% of a mean formation energy) in 6 of them, by at most 0.8 eV. The larger ones among them had had about 50 to 65 starts on PET-MAD, where later ones have 112."], "first_starts_that_became_something_else_on_PET-MAD": {"AlCl2F* + Cl*": 28, "AlCl3* + F*": 1, "AlClF* + 2 Cl*": 1}, "formation_energy_eV": {"reaction": "Al(solid) + 3 HCl(g) + HF(g) → AlCl3F* + 2 H2(g)", "rev-vdW-DF2": -6.93, "r²SCAN+rVV10": -7.26, "optB88-vdW": -7.29, "RPBE": -5.59, "range": "1.70 eV, 25% of their mean size (0.36 eV without RPBE)", "signs": "agree"}, "in_rev-vdW-DF2": {"bonded": "Al to 4 Al and 1 Zr; Cl to 1 Al (×3); F to 1 Al", "bonds_to_the_slab_Å": {"Al1–Al(s)": [2.85, 2.91, 3.0, 3.06], "Al1–Zr(s)": [2.89], "Cl2–Al(s)": [2.34], "Cl3–Al(s)": [2.43], "Cl4–Al(s)": [2.37], "F5–Al(s)": [1.86]}, "own_bonds_Å": {"Al1–Cl2": 2.46, "Al1–Cl3": 2.34, "Al1–Cl4": 2.41, "Al1–F5": 1.91}, "bader_charge_e": -2.03, "bader_charges_e": {"Al1": 1.48, "Cl2": -0.86, "Cl3": -0.85, "Cl4": -0.85, "F5": -0.96}, "work_function_eV": {"clean": 4.21, "with_it": 4.63}, "d_band_centre_of_the_bonded_atoms_when_clean_eV": 1.24, "largest_move_of_a_slab_atom_Å": 0.16, "poses_and_their_eV_above_it_on_the_structures_mesh": [["Al to 4 Al and 1 Zr; Cl to 1 Al (×3); F to 1 Al", 0.0], ["Cl to 1 Al; F to 1 Al", 0.29]], "structure_Å": "Al1 0.00 0.00 1.39; Cl2 -0.07 2.34 2.12; Cl3 -2.21 -0.03 2.18; Cl4 2.20 -0.04 2.38; F5 0.07 -1.87 1.77; Zr(s) 0.10 -0.01 -1.50; Al(s) 2.55 -0.43 0.07; Al(s) 0.54 -2.47 0.07; Al(s) -2.52 0.48 -0.18; Al(s) -0.45 2.60 -0.17"}, "doubts": ["Some of these results are doubtful; see the notes after them."], "notes_on_the_results": {"doubts": ["In DFT 1 of its 4 starts didn't stay whole, and the lowest of those became AlCl2F* + Cl*, so this minimum may be a high and short-lived one, whose energy is no guide to how strongly the face binds it."]}, "run_times": ["a search for a fragment's poses with the learned potential PET-MAD (89 atoms): 973 s on 16 vCPUs (Intel Xeon).", "relaxations with a learned potential, and not DFT (89 atoms): 28 s on one shared H100.", "rev-vdW-DF2 relaxation of a slab, 5 runs (84 to 89 atoms): 34 to 121 s each on 16 vCPUs (AMD EPYC, Intel Xeon).", "rev-vdW-DF2 single point on a slab, with a search for lower electronic states, 3 runs (84 to 89 atoms): 20 to 365 s each on 16 vCPUs (AMD EPYC, Intel Xeon).", "r²SCAN+rVV10 single point on a slab, with a search for lower electronic states, 2 runs (84 to 89 atoms): 112 to 184 s each on 16 vCPUs (AMD EPYC, Intel Xeon).", "optB88-vdW single point on a slab, with a search for lower electronic states, 2 runs (84 to 89 atoms): 50 to 71 s each on 16 vCPUs (AMD EPYC).", "RPBE single point on a slab, with a search for lower electronic states, 2 runs (84 to 89 atoms): 30 to 73 s each on 16 vCPUs (AMD EPYC, Intel Xeon).", "rev-vdW-DF2 force constants of an adsorbate by finite differences in the DFT code (89 atoms): 837 s on 16 vCPUs (Intel Xeon)."]}